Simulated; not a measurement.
{"material": "CuPd(110) on MoN(10−10) (δ-MoN structure)", "family": "metal films on conducting carbides and nitrides", "design": {"metal": "CuPd(110)", "substrate": "MoN(10-10)"}, "interface": "CuPd(110) on MoN(10−10) (δ-MoN structure)", "metal_structure": "caesium chloride", "model": "A clean film on a clean face, at 0 K. It is strained to a common cell with at least six of its atoms to a layer, and never to a smaller one or a multiple of that, even where the two lattices match, so it usually meets the face at many different sites. The work of adhesion is the work to part them, or twice the metal's surface energy if that is less. The contact angle follows from it by the Young–Dupré equation.", "method": "r²SCAN+rVV10 with PAW at 450 eV, in the DFT code. The learned potential PET-MAD searched for the face's reconstruction and the film's placing, and DFT relaxed the lowest that it found, with the ceramic's lower half held and the film's outer layers rigid. There is no dipole correction. Each material's crystal and surface energy, and an insulator's band edges, were calculated once beforehand, and aren't among this design's timed runs.", "check_against_measurements": {"summary": "The work of adhesion was compared with published wetting, mostly read at second hand (Samsonov 1980, Xiao 1996, Nicholas 1998, Frage 2002, and others). Nearly all is of liquid drops, whose works were divided by 0.78, the median ratio of the liquids' measured tensions to the calculated surface energies. Only six pairs on these crystals were scored, too few for a verdict. Changes between Ag, Cu, Co and Ni on TiN were 0.89 J/m² off, against 1.68 for predicting none. The one change of substrate was 2.7 J/m² off, against a single doubtful angle for Co on ZrN, so the least change is supported only for a change of metal. On TiN and TiC, Ag, Cu, Co and Sn came out 0.5 to 1.2 J/m² too high. Pairs that reacted in the laboratory or were disputed were left out, though some are allowed here, such as Co on TiC. The angle was not scored, and the height is unchecked. Those six are all on the rock salt structure. Two that were found later, Cu on Mo₂C and Ag on Ti₂SnC, were missed by 0.1 and 0.2 J/m². The second was calculated to wet fully, so its value is just twice silver's surface energy. The other structures are unchecked, as are films of Sb, Bi and compounds.", "properties": {"work of adhesion": {"bar": "missed, with an error in a change of 1.30 J/m² where at most 0.45 was allowed, on 4 independent changes where 8 were needed", "least_change_taken_as_resolved": "1.5 J/m²"}}}, "warnings": ["The film is perfectly ordered, and none of its elements is let gather at a face. Its contact angle is only formal."], "work_of_adhesion_J_per_m2": 2.49, "work_to_part_J_per_m2": 2.49, "work_to_part_before_sides_relax_J_per_m2": 2.64, "work_to_part_by_PET_MAD_J_per_m2": 1.75, "given_back_as_sides_relax_J_per_m2": {"film": 0.07, "ceramic": 0.08}, "contact_angle_degrees": 74, "metal_surface_energy_J_per_m2": 1.95, "ceramic_surface_energy_mean_of_both_faces_J_per_m2": 2.47, "first_layer_above_highest_ceramic_atom_angstrom": 1.84, "first_layer_to_nearest_ceramic_atom": {"Cu–N": {"least_angstrom": 1.95, "mean_angstrom": 2.39, "film_atoms": 8, "film_atoms_near_the_least": 3, "near_means_within_angstrom": 0.35}, "Cu–Mo": {"least_angstrom": 2.73, "mean_angstrom": 2.83, "film_atoms": 8, "film_atoms_near_the_least": 8, "near_means_within_angstrom": 0.35}, "Pd–N": {"least_angstrom": 2.08, "mean_angstrom": 2.3, "film_atoms": 8, "film_atoms_near_the_least": 6, "near_means_within_angstrom": 0.35}, "Pd–Mo": {"least_angstrom": 2.76, "mean_angstrom": 2.86, "film_atoms": 8, "film_atoms_near_the_least": 8, "near_means_within_angstrom": 0.35}}, "in_the_top_angstrom_of_a_cell_of_the_bare_face": "3 N and 4 Mo", "area_angstrom2": 96.7, "film_principal_strains": [0.0067, -0.0351], "angle_as_laid_between_film_shortest_in_plane_bond_and_face_shortest_repeat_degrees": 34.1, "k_mesh": [5, 2, 1], "crystals": ["MoN is indexed in P63mc, with a = 5.723 Å, c = 5.630 Å, as DFT relaxed it. It started from the Crystallography Open Database's entry 1532798, which PET-MAD relaxed first.", "CuPd is indexed in Pm-3m, with a = 2.966 Å, as DFT relaxed it. It started from the Crystallography Open Database's entry 9008813, which PET-MAD relaxed first."], "structure_relaxed_by_PET_MAD": {"cell_angstrom": [[-5.723, 0.0, 0.0], [0.0, -16.89, 0.0], [0.0, 0.0, 28.06]], "elements": ["N", "N", "N", "N", "N", "N", "Mo", "Mo", "Mo", "Mo", "Mo", "Mo", "Mo", "Mo", "Mo", "Mo", "Mo", "Mo", "N", "N", "N", "N", "N", "N", "N", "N", "N", "N", "N", "N", "Mo", "Mo", "Mo", "Mo", "Mo", "Mo", "Mo", "Mo", "Mo", "Mo", "Mo", "Mo", "N", "N", "N", "N", "N", "N", "N", "N", "N", "N", "N", "N", "Mo", "Mo", "Mo", "Mo", "Mo", "Mo", "Mo", "Mo", "Mo", "Mo", "Mo", "Mo", "N", "N", "N", "N", "N", "N", "N", "N", "N", "N", "N", "N", "Mo", "Mo", "Mo", "Mo", "Mo", "Mo", "Mo", "Mo", "Mo", "Mo", "Mo", "Mo", "N", "N", "N", "N", "N", "N", "Pd", "Pd", "Pd", "Pd", "Pd", "Pd", "Pd", "Pd", "Cu", "Cu", "Cu", "Cu", "Cu", "Cu", "Cu", "Cu", "Pd", "Pd", "Pd", "Pd", "Pd", "Pd", "Pd", "Pd", "Cu", "Cu", "Cu", "Cu", "Cu", "Cu", "Cu", "Cu", "Pd", "Pd", "Pd", "Pd", "Pd", "Pd", "Pd", "Pd", "Cu", "Cu", "Cu", "Cu", "Cu", "Cu", "Cu", "Cu", "Pd", "Pd", "Pd", "Pd", "Pd", "Pd", "Pd", "Pd", "Cu", "Cu", "Cu", "Cu", "Cu", "Cu", "Cu", "Cu"], "positions_angstrom": [[-4.288, -7.074, 5.59], [-4.288, -1.444, 5.59], [-4.288, -12.704, 5.59], [-1.424, -7.064, 5.5], [-1.424, -1.434, 5.5], [-1.424, -12.694, 5.5], [-2.812, -8.435, 6.243], [-2.812, -2.805, 6.243], [-2.812, -14.065, 6.243], [-0.028, -5.687, 6.238], [-0.028, -0.058, 6.238], [-0.028, -11.317, 6.238], [-0.038, -8.437, 6.262], [-0.038, -2.807, 6.262], [-0.038, -14.067, 6.262], [-2.816, -11.312, 6.24], [-2.816, -5.682, 6.24], [-2.816, -0.052, 6.24], [-1.422, -9.876, 5.604], [-1.422, -4.246, 5.604], [-1.422, -15.506, 5.604], [-4.288, -9.869, 6.772], [-4.288, -4.239, 6.772], [-4.288, -15.499, 6.772], [-0.004, -7.012, 7.83], [-0.004, -1.382, 7.83], [-0.004, -12.642, 7.83], [-2.849, -7.098, 7.829], [-2.849, -1.468, 7.829], [-2.849, -12.728, 7.829], [-4.236, -11.251, 8.526], [-4.236, -5.621, 8.526], [-4.236, -16.881, 8.526], [-1.493, -11.239, 8.553], [-1.493, -5.609, 8.553], [-1.493, -16.869, 8.553], [-4.334, -8.477, 8.55], [-4.334, -2.847, 8.55], [-4.334, -14.107, 8.55], [-1.375, -8.467, 8.59], [-1.375, -2.837, 8.59], [-1.375, -14.097, 8.59], [0.0, -9.984, 9.42], [0.0, -4.354, 9.42], [0.0, -15.614, 9.42], [-2.862, -9.806, 9.421], [-2.862, -4.176, 9.421], [-2.862, -15.436, 9.421], [-1.435, -7.077, 10.283], [-1.424, -1.448, 10.281], [-1.424, -12.7, 10.278], [-4.304, -6.999, 10.257], [-4.292, -1.372, 10.258], [-4.294, -12.616, 10.262], [-5.654, -8.453, 11.095], [-5.644, -2.822, 11.103], [-5.636, -14.082, 11.087], [-2.808, -5.642, 11.176], [-2.798, -0.012, 11.166], [-2.788, -11.264, 11.18], [-2.948, -8.428, 11.179], [-2.928, -2.795, 11.185], [-2.932, -14.053, 11.165], [-0.07, -11.309, 11.161], [-0.079, -5.683, 11.139], [-0.054, -0.054, 11.139], [-4.313, -9.909, 11.917], [-4.313, -4.263, 11.902], [-4.292, -15.53, 11.898], [-1.417, -9.8, 11.918], [-1.417, -4.178, 11.903], [-1.406, -15.437, 11.879], [-2.868, -7.032, 12.788], [-2.85, -1.394, 12.781], [-2.85, -12.655, 12.766], [0.03, -7.011, 14.147], [-0.031, -1.375, 14.115], [-0.031, -12.659, 14.078], [-1.433, -11.22, 13.528], [-1.412, -5.607, 13.516], [-1.399, -16.853, 13.486], [-4.291, -11.257, 13.566], [-4.322, -5.602, 13.499], [-4.307, -16.871, 13.534], [-1.39, -8.428, 13.523], [-1.408, -2.814, 13.511], [-1.394, -14.07, 13.473], [-4.334, -8.451, 13.485], [-4.306, -2.798, 13.525], [-4.296, -14.069, 13.501], [-2.882, -9.788, 14.161], [-2.882, -4.224, 14.141], [-2.817, -15.455, 14.146], [-0.016, -9.836, 14.264], [-0.016, -4.217, 14.235], [0.035, -15.459, 14.209], [-6.103, -26.035, 16.214], [-6.106, -21.634, 16.202], [-6.168, -17.677, 16.111], [-6.166, -30.002, 16.072], [-3.206, -25.879, 16.102], [-3.225, -21.793, 16.132], [-3.315, -17.543, 16.058], [-3.312, -30.097, 15.97], [-4.612, -28.007, 16.31], [-4.782, -23.84, 16.001], [-4.605, -19.643, 16.3], [-4.892, -15.379, 16.072], [-7.659, -28.025, 16.272], [-7.479, -23.826, 16.033], [-7.678, -19.631, 16.234], [-7.679, -15.374, 16.054], [-6.147, -28.249, 18.367], [-6.13, -24.038, 18.272], [-6.151, -19.789, 18.364], [-6.191, -15.592, 18.261], [-3.271, -28.285, 18.411], [-3.287, -24.008, 18.186], [-3.266, -19.81, 18.41], [-3.327, -15.573, 18.239], [-4.662, -26.145, 18.319], [-4.696, -21.92, 18.312], [-4.714, -17.691, 18.282], [-4.733, -30.376, 18.225], [-7.591, -26.134, 18.324], [-7.557, -21.933, 18.317], [-7.6, -17.682, 18.273], [-7.583, -30.382, 18.214], [-6.144, -26.117, 20.463], [-6.144, -21.894, 20.463], [-6.144, -17.672, 20.463], [-6.144, -30.339, 20.463], [-3.282, -26.117, 20.463], [-3.282, -21.894, 20.463], [-3.282, -17.672, 20.463], [-3.282, -30.339, 20.463], [-4.713, -28.228, 20.463], [-4.713, -24.005, 20.463], [-4.713, -19.783, 20.463], [-4.713, -15.561, 20.463], [-7.574, -28.228, 20.463], [-7.574, -24.005, 20.463], [-7.574, -19.783, 20.463], [-7.574, -15.561, 20.463], [-6.144, -28.228, 22.56], [-6.144, -24.005, 22.56], [-6.144, -19.783, 22.56], [-6.144, -15.561, 22.56], [-3.282, -28.228, 22.56], [-3.282, -24.005, 22.56], [-3.282, -19.783, 22.56], [-3.282, -15.561, 22.56], [-4.713, -26.117, 22.56], [-4.713, -21.894, 22.56], [-4.713, -17.672, 22.56], [-4.713, -30.339, 22.56], [-7.574, -26.117, 22.56], [-7.574, -21.894, 22.56], [-7.574, -17.672, 22.56], [-7.574, -30.339, 22.56]]}, "structure_relaxed_by_DFT": {"cell_angstrom": [[-5.723, 0.0, 0.0], [0.0, -16.89, 0.0], [0.0, 0.0, 28.06]], "elements": ["N", "N", "N", "N", "N", "N", "Mo", "Mo", "Mo", "Mo", "Mo", "Mo", "Mo", "Mo", "Mo", "Mo", "Mo", "Mo", "N", "N", "N", "N", "N", "N", "N", "N", "N", "N", "N", "N", "Mo", "Mo", "Mo", "Mo", "Mo", "Mo", "Mo", "Mo", "Mo", "Mo", "Mo", "Mo", "N", "N", "N", "N", "N", "N", "N", "N", "N", "N", "N", "N", "Mo", "Mo", "Mo", "Mo", "Mo", "Mo", "Mo", "Mo", "Mo", "Mo", "Mo", "Mo", "N", "N", "N", "N", "N", "N", "N", "N", "N", "N", "N", "N", "Mo", "Mo", "Mo", "Mo", "Mo", "Mo", "Mo", "Mo", "Mo", "Mo", "Mo", "Mo", "N", "N", "N", "N", "N", "N", "Pd", "Pd", "Pd", "Pd", "Pd", "Pd", "Pd", "Pd", "Cu", "Cu", "Cu", "Cu", "Cu", "Cu", "Cu", "Cu", "Pd", "Pd", "Pd", "Pd", "Pd", "Pd", "Pd", "Pd", "Cu", "Cu", "Cu", "Cu", "Cu", "Cu", "Cu", "Cu", "Pd", "Pd", "Pd", "Pd", "Pd", "Pd", "Pd", "Pd", "Cu", "Cu", "Cu", "Cu", "Cu", "Cu", "Cu", "Cu", "Pd", "Pd", "Pd", "Pd", "Pd", "Pd", "Pd", "Pd", "Cu", "Cu", "Cu", "Cu", "Cu", "Cu", "Cu", "Cu"], "positions_angstrom": [[-4.288, -7.074, 5.59], [-4.288, -1.444, 5.59], [-4.288, -12.704, 5.59], [-1.424, -7.064, 5.5], [-1.424, -1.434, 5.5], [-1.424, -12.694, 5.5], [-2.812, -8.435, 6.243], [-2.812, -2.805, 6.243], [-2.812, -14.065, 6.243], [-0.028, -5.687, 6.238], [-0.028, -0.058, 6.238], [-0.028, -11.317, 6.238], [-0.038, -8.437, 6.262], [-0.038, -2.807, 6.262], [-0.038, -14.067, 6.262], [-2.816, -11.312, 6.24], [-2.816, -5.682, 6.24], [-2.816, -0.052, 6.24], [-1.422, -9.876, 5.604], [-1.422, -4.246, 5.604], [-1.422, -15.506, 5.604], [-4.288, -9.869, 6.772], [-4.288, -4.239, 6.772], [-4.288, -15.499, 6.772], [-0.004, -7.012, 7.83], [-0.004, -1.382, 7.83], [-0.004, -12.642, 7.83], [-2.849, -7.098, 7.829], [-2.849, -1.468, 7.829], [-2.849, -12.728, 7.829], [-4.236, -11.251, 8.526], [-4.236, -5.621, 8.526], [-4.236, -16.881, 8.526], [-1.493, -11.239, 8.553], [-1.493, -5.609, 8.553], [-1.493, -16.869, 8.553], [-4.334, -8.477, 8.55], [-4.334, -2.847, 8.55], [-4.334, -14.107, 8.55], [-1.375, -8.467, 8.59], [-1.375, -2.837, 8.59], [-1.375, -14.097, 8.59], [0.0, -9.984, 9.42], [0.0, -4.354, 9.42], [0.0, -15.614, 9.42], [-2.862, -9.806, 9.421], [-2.862, -4.176, 9.421], [-2.862, -15.436, 9.421], [-1.439, -7.05, 10.271], [-1.424, -1.417, 10.272], [-1.426, -12.678, 10.267], [-4.298, -7.029, 10.233], [-4.282, -1.411, 10.235], [-4.282, -12.648, 10.237], [-5.71, -8.471, 11.054], [-5.695, -2.834, 11.077], [-5.673, -14.095, 11.06], [-2.853, -5.652, 11.144], [-2.845, -0.023, 11.141], [-2.827, -11.284, 11.16], [-2.893, -8.442, 11.129], [-2.87, -2.812, 11.147], [-2.884, -14.072, 11.126], [-0.026, -11.317, 11.132], [-0.037, -5.684, 11.114], [0.003, -0.058, 11.118], [-4.312, -9.884, 11.858], [-4.311, -4.233, 11.859], [-4.279, -15.502, 11.862], [-1.427, -9.843, 11.868], [-1.426, -4.227, 11.872], [-1.407, -15.481, 11.834], [-2.876, -7.033, 12.791], [-2.854, -1.401, 12.778], [-2.854, -12.665, 12.781], [0.058, -7.038, 14.037], [-0.022, -1.39, 13.997], [-0.017, -12.686, 13.997], [-1.421, -11.234, 13.464], [-1.408, -5.622, 13.471], [-1.412, -16.87, 13.423], [-4.296, -11.253, 13.477], [-4.312, -5.605, 13.42], [-4.298, -16.872, 13.461], [-1.406, -8.445, 13.45], [-1.425, -2.833, 13.444], [-1.406, -14.083, 13.401], [-4.31, -8.461, 13.403], [-4.294, -2.812, 13.47], [-4.292, -14.088, 13.45], [-2.884, -9.798, 14.098], [-2.882, -4.244, 14.11], [-2.792, -15.458, 14.131], [-0.011, -9.844, 14.191], [-0.01, -4.222, 14.196], [0.034, -15.48, 14.187], [-6.196, -26.148, 16.13], [-6.196, -21.74, 16.128], [-6.255, -17.765, 15.995], [-6.26, -30.106, 15.985], [-3.301, -25.97, 16.025], [-3.308, -21.905, 16.04], [-3.397, -17.629, 15.96], [-3.401, -30.262, 15.977], [-4.68, -28.134, 16.183], [-4.881, -23.941, 15.883], [-4.691, -19.743, 16.18], [-4.975, -15.493, 16.005], [-7.778, -28.151, 16.126], [-7.552, -23.938, 15.943], [-7.767, -19.728, 16.116], [-7.746, -15.497, 15.969], [-6.237, -28.199, 18.221], [-6.207, -23.996, 18.157], [-6.238, -19.76, 18.221], [-6.279, -15.555, 18.154], [-3.356, -28.241, 18.279], [-3.374, -23.978, 18.063], [-3.355, -19.762, 18.273], [-3.416, -15.536, 18.134], [-4.75, -26.105, 18.212], [-4.771, -21.874, 18.215], [-4.811, -17.651, 18.162], [-4.836, -30.33, 18.158], [-7.669, -26.085, 18.22], [-7.648, -21.895, 18.22], [-7.68, -17.645, 18.15], [-7.654, -30.335, 18.15], [-6.229, -26.11, 20.331], [-6.229, -21.888, 20.331], [-6.229, -17.666, 20.331], [-6.229, -30.333, 20.331], [-3.367, -26.11, 20.331], [-3.367, -21.888, 20.331], [-3.367, -17.666, 20.331], [-3.367, -30.333, 20.331], [-4.798, -28.222, 20.331], [-4.798, -23.999, 20.331], [-4.798, -19.777, 20.331], [-4.798, -15.554, 20.331], [-7.66, -28.222, 20.331], [-7.66, -23.999, 20.331], [-7.66, -19.777, 20.331], [-7.66, -15.554, 20.331], [-6.229, -28.222, 22.428], [-6.229, -23.999, 22.428], [-6.229, -19.777, 22.428], [-6.229, -15.554, 22.428], [-3.367, -28.222, 22.428], [-3.367, -23.999, 22.428], [-3.367, -19.777, 22.428], [-3.367, -15.554, 22.428], [-4.798, -26.11, 22.428], [-4.798, -21.888, 22.428], [-4.798, -17.666, 22.428], [-4.798, -30.333, 22.428], [-7.66, -26.11, 22.428], [-7.66, -21.888, 22.428], [-7.66, -17.666, 22.428], [-7.66, -30.333, 22.428]]}, "run_times": ["search of a film's placings with PET-MAD (160 atoms): 90 s on 16 vCPUs (AMD EPYC).", "r²SCAN+rVV10 relaxation of a slab, 5 runs (64 to 160 atoms): 90 to 1,773 s each on 16 vCPUs (AMD EPYC, Intel Xeon)."]}